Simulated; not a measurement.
{"formula": "NbMn2", "space_group": "P6_3/mmc", "property": "dilute substitutional solute", "of": {"solute": "La"}, "method": {"name": "r²SCAN supercell, relaxed in a fixed cell and corrected for its strain", "program": "dft", "known_error": "In pure non-magnetic metals, plain r²SCAN missed 22 measured heats of solution by 0.13 eV on average and up to 0.5, 32 changes of volume by 0.6 Å³ and up to 3.8, with transition metals' the worst, and 18 bindings with a vacancy by 0.07 eV and up to 0.2, and all three heats at saturation were 0.3 to 0.7 eV too high; no compound was checked; no magnet was checked in this functional."}, "notes": ["One atom of La took the place of one of Nb or Mn in an antiferromagnetic supercell of 48 atoms that repeats every 9.5 Å, and the atoms were relaxed in the fixed cell. Each of four unlike sites was calculated.", "An element's sites are numbered in the order in which the structure lists them.", "The remaining notes are on the crystal's structure and ground state.", "A non-collinear magnetic order, of which none was calculated, may be lower.", "r²SCAN can give a metal moments that are too large, or that the real one lacks, and can choose the wrong order."], "caution": "The crystal's structure or ground state is in some doubt; see the notes after the results.", "structure": {"cell": {"a": 5.028, "c": 8.046}, "sites": [["Nb", "4f", "1/3", "2/3", 0.069], ["Mn", "2a", 0, 0, 0], ["Mn", "6h", 0.8282, 0.6564, 0.25]], "relaxed_in": "r²SCAN", "starting_structure": "a calculated one from the Materials Project"}, "values": {"replaces": "Nb", "heat_of_solution_from_its_element_eV": 1.81, "chemical_potential_of_the_replaced_atom_for_that_heat_from_its_element_eV": -0.17, "heat_of_solution_at_saturation_eV": 1.86, "change_of_volume_Å3_per_solute_atom": 16.6}, "ground_state": {"method": "r²SCAN", "program": "dft", "energy_above_hull_meV_per_atom": 0, "magnetic_order": "antiferromagnetic"}, "notes_on_the_results": {"notes": ["Its heat of solution on Nb is 1.81 eV, counted from double hcp La (space group P6_3/mmc). That is for the growth of the host that favours the solute most, with a chemical potential, counted from the element at 0 K, of −0.17 eV for Nb, in equilibrium with elemental Mn. The heat would be 3.19 eV on Mn1, 3.41 eV on Mn2 and 3.42 eV on Mn2, in the growth that favours each. So those differences needn't be site preferences. The La prefers the site of Nb to that of Mn1 by 1.46 eV where the host is grown poorest in Nb, and the site of Nb to that of Mn1 by 1.21 eV where it is poorest in Mn. At saturation the heat on Nb is 1.86 eV, with chemical potentials, counted from the elements at 0 K, of 0.00 eV for La and −0.11 eV for Nb, in equilibrium with elemental La and solid LaMn₅ (structure by analogy). That heat depends on how stable solid LaMn₅ really is, for which only a predicted structure was used. The higher the heat at saturation, the less dissolves.", "With the La on Nb, relaxing moves the nearest atoms: 12 Mn by 0.08 Å outwards on average; 4 Nb by 0.08 Å outwards on average. The La stays on the site, and as nearest neighbours has 4 Nb at 2.96 to 3.30 Å and 12 Mn at 2.96 to 3.09 Å. By the cell's stress and the host's bulk modulus, each atom of La would swell the crystal by 16.6 Å³, or 113% of a mean atom's volume. For the fixed cell's strain, 0.09 eV has been taken off its energy there. For a large misfit, larger cells changed the heats by up to 0.2 eV in our three tests, and may change them by more. The La has next to no moment.", "On Mn1 the La would change the volume by +16.0 Å³, and has 6 Mn at 2.69 Å and 6 Nb at 3.01 to 3.04 Å. On Mn2 it would change the volume by +14.9 Å³, and has 6 Mn at 2.49 to 2.70 Å. On Mn2 it would change the volume by +18.7 Å³, and has 6 Mn at 2.50 to 2.73 Å and 4 Nb at 2.98 Å.", "No site between the atoms was calculated. Each cell was relaxed again after the La had been pushed 0.3 Å off its place, so that no symmetry could hold it. That gained no more than 0.02 eV. A lower form may still have been missed. Zero-point motion and the entropy of vibrations are left out.", "The remaining notes are on the crystal's structure and ground state.", "In its magnetic order, a distortion strains the crystal by up to 1.3% and shifts atoms by up to 0.08 Å, which is averaged out in the structure that is given."]}, "run_times": {"this_property": ["Choice of a supercell: 2 s on 16 vCPUs (AMD EPYC).", "r²SCAN single point, 7 runs (spin-polarised): from 49 s (24 atoms, 432 k-points) to 6.7 min (48 atoms, 6×6×6 k-mesh) on 16 vCPUs (AMD EPYC), summing to 22 min.", "r²SCAN relaxation in a fixed cell, 12 runs (48 atoms, 3×3×3 k-mesh, spin-polarised): from 81 s (5 steps) to 4.2 min (7 steps) on 16 vCPUs (AMD EPYC), summing to 29 min.", "Together these used 14 vCPU-hours.", "Its runs, timed or not, include those on the perfect crystal, but not any shared ones behind its elements' energies and its competing phases."]}}